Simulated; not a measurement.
{"formula": "Tb3Co2Ge4", "space_group": "C2/m", "property": "Bader charges", "method": {"name": "r²SCAN, with Bader's analysis of the density", "program": "our DFT code", "known_error": "In our tests on ten compounds of lanthanides with 4f in the core, our DFT code's charge on the lanthanide was 0.03 to 0.08 e higher than VASP's, and no other element's differed by more."}, "notes": ["Sites are numbered by element in the order of the structure's list, and are given only where an element's atoms differ by 0.05 e or more.", "A Bader charge is not an oxidation state: in a salt it's usually smaller, and in an alloy it also counts how the atoms share the space.", "Our own script averages the atoms' charges, and gives any maximum of the density on a bond between two like atoms of a non-metal or metalloid to those atoms.", "Electrons between the atoms, as in an electride, count as an atom's unless the density has a maximum there.", "The remaining notes are on the crystal's structure and ground state.", "Tb is calculated as trivalent, with its 4f electrons held in the core, so their moment and levels are left out. Its PAW file is pslibrary's, regenerated with an added f projector that was set by agreement with VASP.", "r²SCAN puts the magnetic metals Cr, Fe and Co too low in energy beside many of their compounds, so one that has been made can seem unstable, most of all where that element is among its competing phases.", "A non-collinear magnetic order, of which none was calculated, may be lower.", "r²SCAN can give a metal moments that are too large, or that the real one lacks, and can choose the wrong order."], "values": {"mean_charges_e": {"Tb": 1.5, "Co": -0.35, "Ge": -0.95}, "charges_of_unlike_sites_e": {"Ge1": -0.87, "Ge2": -1.03}, "mean_basin_volumes_Å3": {"Tb": 17.2, "Co": 14.6, "Ge": 22.2}}, "structure": {"cell": {"a": 10.646, "b": 4.16, "c": 8.059, "beta": 107.89}, "sites": [["Tb", "2a", 0, 0, 0], ["Tb", "4i", 0.3752, 0, 0.3089], ["Co", "4i", 0.3105, 0, 0.6339], ["Ge", "4i", 0.0981, 0, 0.3999], ["Ge", "4i", 0.2898, 0, 0.9209]], "relaxed_in": "r²SCAN", "starting_structure": "a calculated one from the Materials Project"}, "ground_state": {"method": "r²SCAN", "program": "our DFT code", "energy_above_hull_meV_per_atom": 16, "magnetic_order_without_4f_moments": "antiferromagnetic"}, "run_times": {"this_property": ["Our DFT code, r²SCAN single point with Bader charges (18 atoms, 270 k-points, spin-polarised): 1.8 min on 16 vCPUs (AMD EPYC)."]}}